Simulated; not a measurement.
{"formula": "La7GdO12", "space_group": "I2_12_12_1", "property": "surface energy and band edges", "of": {"face": "(1 1 1)", "terminations": ["O, with 2 O at 0.10 Å beneath it as cut", "3 O, with 3 O at 0.21 Å and 3 O at 0.34 Å beneath it as cut"]}, "method": {"name": "r²SCAN on a slab, with HSE06 for the band edges that are marked so", "program": "dft", "known_error": "Magnets with a gap are untested, and on ten faces of other crystals ionisation energies were on average 0.8 eV too low in r²SCAN and 0.4 eV off in HSE06, and up to 1.7 and 1.1 too low."}, "notes": ["The slab was started in the crystal's magnetic order, and no other was tried at the face.", "The band edges are the crystal's own, and leave out the face's states in the gap, which either side may hold.", "The moments are sizes, for each element's outermost atoms, however deep those lie. Each is within a sphere whose radius is about 0.4 of its atom's shortest bond, so a change in that bond at the face changes the value by that alone.", "The cut breaks 9.5 La–O (2.40 to 2.52 Å) and 1.4 Gd–O (2.31 to 2.44 Å) bonds per nm², for the two new faces together.", "The slab's two sides differ, so its energy and stress are their means, and any pair of numbers is in the order of the terminations.", "The slab's atoms weren't shaken in DFT, so any distortion that orders the orbitals at the face may have been missed. In our tests with a U on six faces whose ions have a choice of orbitals, shaking lowered two surface energies, by 12 and 23%.", "The slab is bare and stoichiometric. A learned potential (PET-OMat, with Tb for Gd) chose its cut and starting positions, from which r²SCAN relaxed it, with its middle held. A reconstruction may have been missed.", "The remaining notes are on the crystal's structure and ground state.", "The gap in r²SCAN is typically 20 to 30% too narrow, by our tests.", "r²SCAN can choose the wrong magnetic order, or give one to a crystal that really has none."], "caution": "The crystal's structure or ground state is in some doubt; see the notes after the results.", "values": {"mean_surface_energy_J_per_m2": 0.77, "ionisation_energy_eV": [5.31, 5.37], "electron_affinity_eV": [1.38, 1.44], "ionisation_energy_hse06_eV": [6.0, 6.05], "electron_affinity_hse06_eV": [1.0, 1.05], "filled_surface_states_above_valence_top_eV": 0.49, "empty_surface_states_below_conduction_bottom_eV": 0.32, "mean_tensile_surface_stress_averaged_over_directions_N_per_m": 0.5, "outer_atoms_move_out_from_slab_middle_A": [{"O": -0.21}, {"O": -0.14}], "moment_within_spheres_of_topmost_atoms_μB": [{"Gd": 6.83}, {"Gd": 6.8}], "their_moment_within_spheres_in_the_crystal_μB": [{"Gd": 6.86}, {"Gd": 6.86}]}, "structure": {"cell": {"a": 11.294, "b": 11.302, "c": 11.319}, "sites": [["La", "4a", 0.2208, 0, 0.25], ["La", "4a", 0.724, 0, 0.25], ["La", "4b", 0.25, 0.7783, 0], ["La", "4c", 0, 0.25, 0.2186], ["La", "4c", 0, 0.25, 0.7234], ["La", "8d", 0.0011, 0.0038, 0.9975], ["Gd", "4b", 0.25, 0.2811, 0], ["O", "8d", 0.1006, 0.1375, 0.3713], ["O", "8d", 0.108, 0.3556, 0.8741], ["O", "8d", 0.1284, 0.1019, 0.6405], ["O", "8d", 0.129, 0.3973, 0.1356], ["O", "8d", 0.1391, 0.3725, 0.6027], ["O", "8d", 0.1442, 0.1335, 0.0978]], "relaxed_in": "r²SCAN", "starting_structure": "a guess, made by putting other elements into another crystal's structure, and relaxing or resizing it with learned potentials", "slab": {"atoms": 240, "thickness_A": 19.6, "surface_cell": {"a": 15.98, "b": 15.99, "gamma": 60.0}}}, "ground_state": {"method": "r²SCAN", "program": "dft", "energy_above_hull_meV_per_atom": 8, "magnetic_order": "ferromagnetic", "kind_of_order_is_decided_in_this_method": false}, "notes_on_the_results": {"notes": ["The remaining notes are on the crystal's structure and ground state.", "The magnetic order is undecided, since the lowest states are too close to rank with confidence."]}, "run_times": {"this_property": ["The learned potential PET-OMat, first guess at the structure, which DFT may not use (40 atoms): 11 s on 4 vCPUs (AMD EPYC).", "The learned potential PET-OMat, screening and relaxations of candidate slabs, 4 runs: from 1.7 min (at most 96 atoms, 1 face) to 5.7 min (at most 200 atoms, 7 faces) on 16 vCPUs, summing to 12 min.", "r²SCAN single point, 23 runs (spin-polarised): from 37 s (40 atoms, 32 k-points) to 12 min (240 atoms, 4 k-points, cell with vacuum) on 16 vCPUs (AMD EPYC), summing to 92 min.", "r²SCAN relaxation in a fixed cell, 2 runs (4 k-points, spin-polarised, cell with vacuum): 6.9 min (160 atoms, 5 steps) and 11 min (240 atoms, 6 steps) on 32 vCPUs (AMD EPYC).", "r²SCAN relaxation in a fixed cell, 8 runs (4 k-points, spin-polarised, cell with vacuum): from 1.8 min (80 atoms, 4 steps) to 5.8 min (120 atoms, 8 steps) on 16 vCPUs (AMD EPYC), summing to 27 min.", "r²SCAN single point with band energies (240 atoms, 4 k-points, bands at 14 k-points, spin-polarised, cell with vacuum): 26 min on 32 vCPUs (AMD EPYC).", "r²SCAN single point with band energies (40 atoms, 2×2×2 k-mesh, bands at 1 k-point, spin-polarised): 51 s on 4 vCPUs (Intel Xeon).", "r²SCAN single point with band energies, 5 runs (spin-polarised): from 23 s (40 atoms, 16 k-points, bands at 1 k-point) to 11 min (120 atoms, 9 k-points, bands at 14 k-points, cell with vacuum) on 16 vCPUs (AMD EPYC), summing to 40 min.", "HSE06 single point with band energies (40 atoms, 2×2×2 k-mesh, bands at 1 k-point, spin-polarised): 46 s on 32 vCPUs (AMD EPYC).", "HSE06 single point, 5 runs (spin-polarised, cell with vacuum): from 6.3 min (80 atoms, 4 k-points) to 9.0 min (160 atoms, 1 k-point) on 16 vCPUs (AMD EPYC), summing to 37 min.", "Together these used 79 vCPU-hours.", "These runs were for 5 cuts of its faces together."]}}